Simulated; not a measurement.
{"formula": "CdSO4·H2O", "space_group": "P2_1/c", "property": "point defect", "of": {"defect": "interstitial Li"}, "method": {"name": "HSE06 supercell at one k-point, with the atoms held where r²SCAN left them after a search in PBEsol, and corrected for its size", "program": "VASP 6.6.1, with our DFT code for the band gap and the permittivities, and pydefect 0.10.1 for the correction"}, "notes": ["Charges from +1 to −1 were calculated, in a supercell of 108 atoms whose images lie 10.6 Å apart. There, at one mean-value k-point, away from Γ, VASP relaxed seven defect structures with PBEsol, and then, with r²SCAN, the best at each charge that the defect held. A relaxation stops, often at its first step in the second functional, once it is predicted to gain under 4 meV more in the first or 8 meV in the second, and that gain is counted. One that runs out of steps may have up to 50 meV left. The size correction (after Kumagai and Oba) uses a static permittivity of 6.5 to 7.8 by axis.", "A charge more negative than 0 would be unusual for this defect, and isn't counted.", "Only its likeliest places were calculated, so a lower one may have been missed. Only the nearest neighbours are listed, so longer bonds may be left out.", "The remaining notes are on the crystal's structure and ground state.", "The gap in r²SCAN is typically 20 to 30% too narrow, by our tests."], "caution": "Some of these results are doubtful; see the notes after them.", "values": {"host_band_gap_eV": 5.62, "stable_charges": [1, 0], "further_charges_may_be_stable": true, "transition_levels": [{"charges": "+1/0", "above_valence_band_eV": null, "below_conduction_band_eV": null}]}, "structure": {"cell": {"a": 7.646, "b": 7.438, "c": 8.168, "beta": 122.5}, "sites": [["Cd", "4e", 0.2162, 0.2389, 0.4547], ["H", "4e", 0.2071, 0.5199, 0.6908], ["H", "4e", 0.4267, 0.0696, 0.3003], ["S", "4e", 0.2562, 0.6185, 0.2425], ["O", "4e", 0.1135, 0.7356, 0.6148], ["O", "4e", 0.1328, -0.0001, 0.7885], ["O", "4e", 0.2771, 0.098, 0.235], ["O", "4e", 0.3302, 0.5142, 0.1349], ["O", "4e", 0.4351, 0.6979, 0.4161]], "relaxed_in": "r²SCAN", "starting_structure": "a calculated one from the Materials Project"}, "ground_state": {"method": "r²SCAN", "program": "our DFT code", "energy_above_hull_meV_per_atom": 0, "magnetic_order": "none"}, "notes_on_the_results": {"notes": ["VASP then ran HSE06 on three of the defect's structures and on the perfect cell, with the atoms held. Those are the states that were stable in r²SCAN or might become so, and the hybrid hasn't tested any other charge. The valence-band top is the perfect cell's highest level, moved by r²SCAN's step from its k-point to the true top, and the gap of 5.6 eV is HSE06's by our DFT code.", "As the Fermi level rises through the gap, the defect's charge seems to go from +1 to 0, then −1. (+1/0) isn't settled: at a charge of 0, the study in r²SCAN, with self-interaction taken out, traps its electron, and the hybrid binds it less than that study does, and by under 0.6 eV if at all, on a structure from that study. Whatever that state's energy, the charges +1 and −1 cross 5.29 eV above the valence-band top and 0.33 eV below the conduction-band bottom, so the donor level is at least that deep. (0/−1) isn't settled: at a charge of 0, the study in r²SCAN, with self-interaction taken out, traps its electron, and the hybrid binds it less than that study does, and by under 0.6 eV if at all, on a structure from that study. The charge of −1 may not be stable at all, since the state at a charge of 0 may lie lower.", "Counting from the valence-band top, the study from r²SCAN's energies, in the same gap, has (+1/0) at 4.47 eV. That study's energy at a charge of 0 isn't plain r²SCAN's, whose self-interaction tends to spread a carrier. The trapped electron's energy is taken from its orbital, as calculated in the same structure without that carrier.", "At a charge of +1, it has 5 O at 1.97 to 2.38 Å and 1 H at 2.35 Å. At a charge of −1, it has 4 O at 1.89 to 2.06 Å, and one Cd atom has moved 1.2 Å away from it.", "With self-interaction taken out, the study in r²SCAN traps an electron 1.15 eV from the conduction-band bottom, at a charge of 0. Methods can differ by half an eV or more on such a carrier, even on one structure.", "At a charge of −1 the defect has more electrons than its kind usually holds. The extra electrons may be trapped on the host's atoms beside it, and no run shows whether they would be lower if trapped far away.", "These further numbers aren't settled. A state at a charge of 0 isn't counted, since a carrier is bound less than in r²SCAN with its self-interaction taken out. If it is counted, then by HSE06's own states, at +1, 0 and −1, (+1/0) lies 0.40 eV below the conduction-band bottom, and (0/−1) lies 0.26 eV below the conduction-band bottom.", "No starting structure put a second electron into the first one's distortion, so a state with two may lie lower than any here, which would deepen its level or add one.", "HSE06 often makes so wide a gap too narrow, by a few tenths of an eV or, in the widest, by over 2 eV, so levels may lie further from one edge or both than is given, and one just inside the true gap may be missed."], "on_the_method": {"known_error": "This sort of defect wasn't checked systematically, but donors' levels deeper than 0.1 eV were 0.3 eV from measured ones on average, and anion vacancies' 0.5 eV."}}, "run_times": {"this_property": ["Our DFT code, r²SCAN single point (36 atoms, 3×3×3 k-mesh): 8 s on 4 vCPUs (AMD EPYC).", "Our DFT code, HSE06 single point (36 atoms, 20 k-points): 95 s on 16 vCPUs (AMD EPYC).", "Our DFT code, r²SCAN single point with band energies (36 atoms, 48 k-points, bands at 4 k-points): 8 s on 16 vCPUs (AMD EPYC).", "Our DFT code, r²SCAN DFPT Γ-point phonons, permittivity and Born charges with their ground state (36 atoms, 3×3×3 k-mesh, further k-points of its own for the field's response): 82 s on 16 vCPUs (AMD EPYC).", "pydefect, finite-size charge corrections, 16 runs: 2 to 4 s each on 4 vCPUs, summing to 36 s.", "Its runs, timed or not, include those on the perfect crystal, and the semilocal search for the defect's structures."]}}